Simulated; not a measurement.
{"formula": "RbSbCl4", "space_group": "P2_1/c", "property": "electric field gradients and quadrupole couplings", "method": {"name": "r²SCAN+rVV10", "program": "dft", "known_error": "In our tests on 74 crystals, 83 quadrupole couplings of various elements lay typically 10% from the measured ones, and within 25% four times in five, though small ones can be far off."}, "notes": ["The gradients are for atoms at rest. Vzz is the tensor's principal value of largest size. A coupling is the size of eQVzz/h, for the isotope's tabulated quadrupole moment Q (Stone, IAEA, INDC(NDS)-0833, 2021). A site's number counts its element's sites in the structure's order.", "Spin–orbit coupling is left out, which can move the gradients at and beside Sb. In our tests it moved some heavy elements' by next to nothing, and Bi's in Bi₂Se₃ by over half.", "The remaining notes are on the crystal's structure and ground state.", "The gap of a halide in r²SCAN+rVV10 is typically 25 to 35% too narrow, by our tests."], "caution": "The crystal's structure or ground state is in some doubt; see the notes after the results.", "structure": {"cell": {"a": 8.919, "b": 8.567, "c": 9.338, "beta": 99.96}, "sites": [["Rb", "4e", 0.1105, 0.2532, 0.5202], ["Sb", "4e", 0.3565, 0.6682, 0.2424], ["Cl", "4e", 0.0834, 0.5645, 0.2528], ["Cl", "4e", 0.2397, 0.5924, 0.6405], ["Cl", "4e", 0.318, 0.5644, 1.0004], ["Cl", "4e", 0.3888, 0.2007, 0.8123]], "relaxed_in": "r²SCAN+rVV10", "starting_structure": "a calculated one from the Alexandria database"}, "values": {"sites": {"Rb": {"Vzz_1e21_V_per_m2": 1.92, "asymmetry": 0.25, "isotope": "87Rb", "quadrupole_coupling_size_MHz": 6.21, "highest_NQR_line_MHz": 3.14}, "Sb": {"Vzz_1e21_V_per_m2": -20.9, "asymmetry": 0.19, "isotope": "121Sb", "quadrupole_coupling_size_MHz": 275, "highest_NQR_line_MHz": 81.8}, "Cl1": {"Vzz_1e21_V_per_m2": 11.6, "asymmetry": 0.08, "Vzz_axis": "towards a neighbouring Sb", "isotope": "35Cl", "quadrupole_coupling_size_MHz": 22.9, "highest_NQR_line_MHz": 11.5}, "Cl2": {"Vzz_1e21_V_per_m2": 19.7, "asymmetry": 0.07, "Vzz_axis": "towards a neighbouring Sb", "isotope": "35Cl", "quadrupole_coupling_size_MHz": 38.9, "highest_NQR_line_MHz": 19.5}, "Cl3": {"Vzz_1e21_V_per_m2": 20.0, "asymmetry": 0.15, "Vzz_axis": "towards a neighbouring Sb", "isotope": "35Cl", "quadrupole_coupling_size_MHz": 39.5, "highest_NQR_line_MHz": 19.9}, "Cl4": {"Vzz_1e21_V_per_m2": 10.1, "asymmetry": 0.34, "Vzz_axis": "towards a neighbouring Sb", "isotope": "35Cl", "quadrupole_coupling_size_MHz": 20.0, "highest_NQR_line_MHz": 10.2}}}, "ground_state": {"method": "r²SCAN+rVV10", "program": "dft", "energy_above_hull_meV_per_atom": 5, "magnetic_order": "none"}, "notes_on_the_results": {"notes": ["By Löwdin's projections, Cl1's p orbital along the axis of Vzz holds 1.69 electrons, and the two across it 1.94 each on average; Cl2's p orbital along the axis of Vzz holds 1.58 electrons, and the two across it 1.94 each on average; Cl3's p orbital along the axis of Vzz holds 1.55 electrons, and the two across it 1.93 each on average. These counts move charge from anions to cations, so they compare only between sites with like neighbours, and to about 0.03 electron. In our tests such counts followed large changes of a gradient, but not always those of about 10%.", "The remaining notes are on the crystal's structure and ground state.", "The crystal's relaxation moved far from the starting structure."]}, "run_times": {"this_property": ["r²SCAN+rVV10 single point with electric field gradients (24 atoms, 60 k-points): 25 s on 16 vCPUs (Intel Xeon).", "r²SCAN+rVV10 single point (24 atoms, 60 k-points): 31 s on 16 vCPUs (Intel Xeon).", "Together these used 15 vCPU-minutes."]}}